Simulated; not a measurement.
{"formula": "Rb2Cd2Te2S", "space_group": "C2/m", "property": "orbital make-up of the electronic states", "method": {"name": "r²SCAN+rVV10, with Löwdin's projections of the states", "program": "our DFT code", "known_error": "In our tests on 61 crystals, our DFT code and VASP agreed within 0.05 eV on a centre and 1 point on a share nine times in ten, but another choice of orbitals often changes a share by 10 to 60% of itself, and typically moves a centre by 0.1 eV, or by 0.3 for an early metal's d and 0.7 for a metal's p."}, "notes": ["Our DFT code projects the states on free atoms' orbitals, made orthogonal by Löwdin's method, and our own script averages over energy, so counts and shares are approximate.", "A shell's centre is the mean energy of the middle 80% of its filled states, over all its element's atoms, and its marks are the means around their 10% and 90% points. Its count includes its share of the bonds, so a formally empty shell has one too.", "In our tests against measurement (in arXiv:1505.05245 and arXiv:2007.11150), r²SCAN put the d states of Zn and Cd 1.6 to 3.2 eV too high.", "Energies are from the valence-band top, and states are counted down to −17 eV. A shell may have gaps between its marks, so its centre is a mean and needn't be a level. Weight in a distant band can pull a mark far out, and the centre too.", "The shares of the highest filled and the lowest empty state are means over any states that are degenerate with them. Those within 0.3 eV can differ, since a flatter band nearby can outweigh that state.", "These states are calculated without spin–orbit coupling, which would split Rb 4p and Te 5p.", "The remaining notes are on the crystal's structure and ground state.", "The gap in r²SCAN+rVV10 is typically 20 to 30% too narrow, by our tests.", "With spin–orbit coupling a gap in r²SCAN+rVV10 is usually too narrow, so it needn't be nearer the real one than the gap without."], "caution": "Some of these results are doubtful; see the notes after them.", "values": {"filled_shells": {"Rb 4p": {"electrons_per_atom": 6.0, "centre_eV": -10.58, "lower_mark_eV": -10.9, "upper_mark_eV": -10.3}, "Cd 4d": {"electrons_per_atom": 10.0, "centre_eV": -8.07, "lower_mark_eV": -8.4, "upper_mark_eV": -7.7}, "Te 5s": {"electrons_per_atom": 1.9, "centre_eV": -10.23, "lower_mark_eV": -10.9, "upper_mark_eV": -7.3}, "Te 5p": {"electrons_per_atom": 5.1, "centre_eV": -1.47, "lower_mark_eV": -3.5, "upper_mark_eV": -0.4}, "S 3p": {"electrons_per_atom": 5.4, "centre_eV": -1.21, "lower_mark_eV": -3.8, "upper_mark_eV": -0.4}}, "shares_within_0.3_eV_of_the_valence_band_top_percent": {"Te 5p": 59, "S 3p": 36, "Cd 4d": 3, "the rest": 2}, "shares_within_0.3_eV_of_the_conduction_band_bottom_percent": {"Te 5p": 18, "Te 5s": 7, "S 3p": 1, "the rest": 74}, "shares_of_the_highest_filled_state_percent": {"Te 5p": 64, "S 3p": 31, "Cd 4d": 3, "the rest": 1}, "shares_of_the_lowest_empty_state_percent": {"Te 5s": 19, "Te 5p": 13, "the rest": 69}}, "structure": {"cell": {"a": 14.505, "b": 4.582, "c": 8.485, "beta": 121.46}, "sites": [["Rb", "4i", 0.4461, 0, 0.6903], ["Cd", "4i", 0.1898, 0, 0.0766], ["Te", "4i", 0.1851, 0, 0.7252], ["S", "2a", 0, 0, 0]], "relaxed_in": "r²SCAN+rVV10", "starting_structure": "a calculated one from the Alexandria database"}, "ground_state": {"method": "r²SCAN+rVV10", "program": "our DFT code", "energy_above_hull_meV_per_atom": 3, "magnetic_order": "none"}, "notes_on_the_results": {"notes": ["The highest energy at which Rb 4p holds most of the states is −10.36 eV, with no empty range between that and the next filled states.", "The rest of the states lies in shells that aren't named, such as most elements' outer s, or in no orbital, as between the atoms. At the conduction-band bottom it is so large that the named shells are a poor description. Most metals' empty p shells aren't projected on, so their neighbours' counts and shares take in part of that weight."]}, "run_times": {"this_property": ["Our DFT code, r²SCAN+rVV10 single point with density of states (7 atoms, 6×6×6 k-mesh, 14×14×14 k-mesh for the density of states): 88 s on 16 vCPUs (Intel Xeon)."]}}